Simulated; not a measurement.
{"formula": "LaPrBr5", "space_group": "P2_1/m", "property": "magnetic ground state among collinear orders", "method": {"name": "r²SCAN+rVV10", "program": "our DFT code", "known_error": "On insulators without a U in our tests, it told rightly whether a magnet has a net moment or is an antiferromagnet in 124 of 135, missed measured ordered moments by 0.4 μB on average, and gave an order to 9 of 22 that really have none. Its competing phases and elements may have used any of our builds. Put on one zero, their energies agreed within 0.13 meV per atom in nine of ten, but about one magnetic run in fifty ended in another state."}, "notes": ["The moments are spins alone, and a site's is that within a sphere whose radius is about 0.4 of its atom's shortest bond.", "Pr is calculated as trivalent, with its 4f electrons held in the core, so their moment and levels are left out. Its PAW file is pslibrary's, regenerated with an added f projector that was set by agreement with VASP."], "caution": "Some of these results are doubtful; see the notes after them.", "structure": {"cell": {"a": 7.794, "b": 4.223, "c": 13.397, "beta": 88.49}, "sites": [["La", "2e", 0.0699, 0.25, 0.1637], ["Pr", "2e", 0.5744, 0.25, 0.6585], ["Br", "2e", 0.1539, 0.25, 0.9316], ["Br", "2e", 0.3083, 0.25, 0.49], ["Br", "2e", 0.6504, 0.25, 0.8787], ["Br", "2e", 0.6732, 0.25, 0.2712], ["Br", "2e", 0.9565, 0.25, 0.6731]], "relaxed_in": "r²SCAN+rVV10", "starting_structure": "a calculated one from the Alexandria database"}, "values": {"magnetic_order_without_4f_moments": "antiferromagnetic", "kind_of_order_is_decided_in_this_method": false, "net_moment_without_4f_moments_μB_per_formula_unit": 0.0, "site_moments_without_4f_moments_μB": {"La": [0.15, -0.15], "Pr": [0.19, -0.19]}, "list_of_orders": [{"order": "the ground state's order (spins opposed in none of the Pr–Pr pairs at 4.91 Å, none of the La–La pairs at 5.01 Å and all of the La–Pr pairs at 5.89 Å)", "energy_meV_per_magnetic_atom": -0.8}, {"order": "spins opposed in none of the Pr–Pr pairs at 4.91 Å, all of the La–La pairs at 5.01 Å and all of the La–Pr pairs at 5.89 Å", "energy_meV_per_magnetic_atom": -0.8}, {"order": "spins opposed in all of the Pr–Pr pairs at 4.91 Å, all of the La–La pairs at 5.01 Å and all of the La–Pr pairs at 5.89 Å", "energy_meV_per_magnetic_atom": -0.6}, {"order": "parallel spins", "energy_meV_per_magnetic_atom": 0}]}, "ground_state": {"method": "r²SCAN+rVV10", "program": "our DFT code", "energy_above_hull_meV_per_atom": 0}, "notes_on_the_results": {"notes": ["By their coarse meshes of k-points, the list's energies can be several meV off.", "Its only moments lie outside the 4f shells of Pr. The real crystal's order would be set by the 4f moments, which are left out.", "The magnetic order is undecided, since the lowest states are too close to rank with confidence. One of them has a net moment of 1.0 μB per formula unit, and the values are for another. Spins are parallel out to 5.01 Å, and opposed in all of the La–Pr pairs at 5.89 Å and in none at 7.34 Å. The spins form (1 0 −1) layers 1.2 to 5.5 Å apart, two up and two down.", "This is the lowest state found from 19 collinear starts. The list's distances and energies, per La or Pr atom, are from rougher runs with fewer k-points, on the structure relaxed from parallel spins. With the full k-points, and relaxed only where that promised a gain, this state lies 0.8 meV per La or Pr atom below parallel spins. Relaxing this order promised next to no gain, so its structure is the one to which the parallel start relaxed. The gap depends on the order: in r²SCAN+rVV10 and on the same k-points, another state, with a net moment of 1.0 μB per formula unit, has a gap that is 0.21 eV narrower. The list leaves out further states, from −0.5 up.", "Where a spin is spread over several atoms, as here, the gap in r²SCAN+rVV10 was typically about half of HSE06's in our tests."]}}